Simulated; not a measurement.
{"formula": "Be3Mn4Si3O12Se", "space_group": "P-43n", "property": "band gap and magnetic moments under pressure", "method": {"name": "r²SCAN+U (U = 1.7 eV on Mn), from cells of slightly less and more volume with the shape and atoms relaxed, at 0 K", "program": "dft", "known_error": "In our tests of r²SCAN on nine mostly stiff crystals without moments, the gap's dE/d ln V was on average 1.0 eV from the measured one and its dE/dP 7 meV per GPa, though a soft crystal's error per GPa can be many times that, and those tests say nothing of a magnet's slopes."}, "notes": ["The remaining notes are on the crystal's structure and ground state.", "In our tests on oxides, the gap in r²SCAN with a U missed measured ones by 0.5 eV on average, and was about as often too wide as too narrow.", "r²SCAN+U can choose the wrong magnetic order, or give one to a crystal that really has none."], "values": {"gap_slope_with_pressure_meV_per_GPa": 18.4, "gap_slope_with_log_volume_eV": -2.22, "least_direct_gap_slope_with_log_volume_eV": -2.37, "log_moment_slope_with_log_volume": 0.07, "hydrostatic_bulk_modulus_GPa": 121}, "structure": {"cell": {"a": 8.351}, "sites": [["Be", "6c", 0.25, 0.5, 0], ["Mn", "8e", 0.1774, 0.1774, 0.1774], ["Si", "6d", 0.25, 0, 0.5], ["O", "24i", 0.0793, 0.3578, 0.6425], ["Se", "2a", 0, 0, 0]], "relaxed_in": "r²SCAN+U (U = 1.7 eV on Mn)", "starting_structure": "a calculated one from the Materials Project"}, "ground_state": {"method": "r²SCAN+U", "program": "dft", "energy_above_hull_meV_per_atom": 0, "band_gap_eV": 3.75, "magnetic_order": "antiferromagnetic"}, "notes_on_the_results": {"notes": ["With 2% less and more volume (steps of 0.02 in ln V), and the shape and atoms relaxed, in the same magnetic order, the pressure changes by +2.52 and −2.32 GPa, which is a bulk modulus of 121 GPa.", "The r²SCAN+U gap changes by +42 meV when squeezed and by −47 meV when stretched, so dE/d ln V is −2.22 eV and dE/dP is 18.4 meV per GPa.", "The least direct gap changes by +45 meV when squeezed and by −50 meV when stretched, so its dE/d ln V is −2.37 eV and its dE/dP is 19.6 meV per GPa.", "The integral of the spin density's size, which is 0.86 μB per atom, changes by −0.14% when squeezed and by +0.13% when stretched, so d ln m/d ln V is 0.07."]}, "run_times": {"this_property": ["r²SCAN+U relaxation in a fixed cell, 5 runs (46 atoms, 5×5×5 k-mesh, spin-polarised): from 79 s (1 step) to 3.4 min (4 steps) on 16 vCPUs, summing to 12 min.", "r²SCAN+U single point with band energies, 3 runs (46 atoms, 5×5×5 k-mesh, bands at 37 k-points, spin-polarised): 79 s to 1.7 min each on 16 vCPUs (AMD EPYC), summing to 4.8 min.", "Together these used 4.5 vCPU-hours."]}}